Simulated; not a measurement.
{"material": "amorphous Hf₅₁Al₃₄Si₁₅ oxide", "nominal_atomic_percent": {"Al": 12.01, "Hf": 18.02, "O": 64.66, "Si": 5.3}, "how_its_cells_were_made": "The learned potential PET-MAD-S 1.6 cooled 6 melts of about 100 atoms (starting temperature 3900 to 4400 K) at 86 to 96 K/ps, with its pressure corrected to DFT's, to 45% of their starting temperature, and then to 300 K in a few ps. VASP, in r²SCAN+rVV10 without spin, then relaxed each glass's atoms and volume at 0 K. Springs kept the hot anions from pairing. So fast a quench leaves more disorder than a real glass has, and the composition may really crystallise or unmix.", "cells": 6, "density": {"method": "The volume that VASP's r²SCAN+rVV10 gave after the learned potential's quench.", "known_error": "It was 4% from the measured density (root mean square) in 45 oxide glasses and dense films.", "g_per_cm3": 6.6}, "thermal_conductivity": {"method": "Calculated by the harmonic theory of Allen and Feldman, in r²SCAN+rVV10 without spin, by our plane-wave PAW DFT code. That relaxed each cell's atoms again at its volume, to 0.003 eV/Å, and found its force constants by perturbation theory, at 500 eV and Γ. They were interpolated to 4×4×4 wavevectors, with the long-ranged forces of the Born charges. A mode's diffusivity sums its couplings to the others by the heat flux, and we gave that sum's delta function a Gaussian's standard deviation of 1.3 meV, which is four spacings of the lower half of the modes. The modes have Bose–Einstein statistics, and the structure is frozen at every temperature. Anharmonicity, the long free paths of sound waves, any electrons' heat and a film's interfaces are left out.", "known_error": "It usually reads low, and it failed its check on films. For about 55 bulk oxide glasses at room temperature, it gave a median 0.8 of the measured value, and 0.65 to 1.1 for eight in ten. About a quarter of those were measured as diffusivities, which we multiplied by our own heat capacities. For 19 oxide and nitride films the median was 0.8 too, but that range was 0.5 to 1.6, and it predicted the changes between one laboratory's films no better than assuming none. In–Zn and In–Ga–Zn oxides read 0.45 to 0.75, and no oxide of Hf or Zr could be checked. Other temperatures are nearly unchecked, and the cold values can be much lower still, as Si₃N₄'s was at 100 K.", "numerical_tests": "In tests on three to fourteen oxide cells each, other k-points, a higher cutoff or HSE06 moved the value at 300 K by under 2%. Twice the atoms moved Al₂O₃'s by 2%, and SiO₂'s by −1 ± 8%. VASP's force constants, with our own sum, agreed within 3% in two cells.", "at_300_k_w_per_m_k": 0.811, "its_standard_error_over_the_cells": 0.01, "by_cell_at_300_k_w_per_m_k": {"1": 0.871, "2": 0.797, "3": 0.802, "4": 0.807, "5": 0.785, "6": 0.806}, "thermal_diffusivity_at_300_k_mm2_per_s": 0.334, "by_temperature_w_per_m_k": {"100 K": 0.36, "150 K": 0.521, "200 K": 0.647, "250 K": 0.741, "300 K": 0.811, "400 K": 0.902, "500 K": 0.954, "600 K": 0.986}}, "minimum_thermal_conductivity": {"method": "Cahill and Pohl's formula, for comparison, with the speeds of sound from Voigt's averages of VASP's r²SCAN+rVV10 elastic constants. For those a learned potential proposed how the ions follow a strain.", "known_error": "For about 75 oxides and nitrides, the value at 300 K was a median 1.0 times the measured one, and 0.7 to 1.6 for eight in ten. Such cells' Young's moduli average about a fifth under the measured ones, so the speeds are probably a tenth low.", "longitudinal_and_transverse_speeds_km_per_s": [5.49, 2.88], "at_300_k_w_per_m_k": 1.0, "at_high_temperature_w_per_m_k": 1.2}, "thermodynamics": {"method": "Our harmonic sums over the same r²SCAN+rVV10 modes of our DFT code, at constant volume.", "known_error": "They weren't checked against measurements. They leave out anharmonicity, expansion, the glass transition and the configurational entropy.", "heat_capacity_j_per_g_k": {"100 K": 0.137, "150 K": 0.214, "200 K": 0.278, "250 K": 0.328, "300 K": 0.367, "400 K": 0.42, "500 K": 0.452, "600 K": 0.473}, "vibrational_entropy_at_300_k_j_per_k_and_mole_of_atoms": 17.0, "zero_point_energy_mev_per_atom": 80.5}, "vibrations": {"method": "Our sums over the same harmonic r²SCAN+rVV10 modes and Allen–Feldman diffusivities of our DFT code, with the cells pooled. A participation ratio is 1 where all atoms share a mode's energy equally.", "known_error": "They weren't checked against measurements. In four cells of various glasses, VASP's wavenumbers agreed within about 5 cm⁻¹ (root mean square). So small a cell describes the lowest band poorly, and overstates a localised mode's participation ratio.", "columns": ["per cent of the modes", "their mean diffusivity in mm²/s", "per cent of the conductivity at 300 K", "their mean participation ratio at Γ", "per cent of the infrared intensity at Γ, by the Born charges of every cell"], "by_wavenumber_per_cm": {"0 to 100": [7.2, 0.567, 17.3, 0.18, 0.6], "100 to 200": [15.1, 0.353, 22.0, 0.28, 3.3], "200 to 300": [14.2, 0.326, 17.7, 0.41, 9.7], "300 to 400": [13.5, 0.307, 14.2, 0.39, 14.1], "400 to 500": [12.9, 0.308, 11.7, 0.36, 16.6], "500 to 600": [11.7, 0.293, 8.6, 0.34, 17.3], "600 to 700": [8.2, 0.271, 4.5, 0.28, 11.3], "700 to 800": [6.4, 0.227, 2.4, 0.2, 8.3], "800 to 900": [4.9, 0.159, 1.0, 0.12, 7.1], "900 to 1000": [3.5, 0.109, 0.4, 0.08, 5.3], "1000 to 1100": [2.1, 0.114, 0.2, 0.05, 5.3], "1100 to 1200": [0.3, 0.119, 0.0, 0.04, 1.1]}}, "dielectric_response": {"method": "Perturbation theory in r²SCAN+rVV10 by our DFT code, on a shifted 2×2×2 mesh, with the ions' part from the harmonic modes at Γ. One soft mode can dominate that part in a cell, so these are medians over every cell.", "known_error": "These weren't themselves checked against measurements. In 356 oxide cells both constants were a median 2% above those of a method in VASP, whose static constant erred by about 25% against measured oxides. That one was 1.6 to 1.8 times too high for five of nine films with much La or Zr, and only 0.4 to 0.6 of the four highest measured constants, those of Nb₂O₅, SrTa₂O₆, LaLuO₃ and a bismuth borate.", "electronic_dielectric_constant": 3.57, "static_dielectric_constant": 13.0, "mean_born_charges_e": {"Al": 2.96, "Hf": 4.77, "O": -2.16, "Si": 3.41}}, "run_times": ["r²SCAN+rVV10 relaxation, perturbation theory with a field and Allen–Feldman sums in our DFT code, 6 runs (99 to 102 atoms): 481 to 745 s each on 16 vCPUs (AMD EPYC)."]}